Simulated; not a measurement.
{"formula": "Ca3Fe2(SeO3)6", "space_group": "R-3c", "property": "relaxed structure and formation energy", "method": {"name": "r²SCAN+U (U = 2.5 eV on Fe)", "program": "dft", "known_error": "On oxides and halides with a U in our tests, it missed measured formation enthalpies by 0.03 eV per atom and volumes by 1% on average. Its competing phases and elements may have used one too. Put on one zero, their energies agreed within 0.13 meV per atom in nine of ten, but about one magnetic run in fifty ended in another state."}, "notes": ["A learned potential took the relaxation's first steps, and DFT finished it. No distortion of lower symmetry was looked for, except any that an order of spins or orbitals brings, so the crystal may be unstable against one.", "The hull is built from a list of measured and predicted phases of these elements, in the same method. Most of those were relaxed by a learned potential and then loosely by DFT, which in a few left the potential's cell as it was.", "The energies of the metals with a U, and of O₂, F₂ and Cl₂, each have a shift that is fitted to measured formation enthalpies.", "A label such as Fe1 counts that element's sites, in the structure's order.", "The formation energy is relative to fcc Ca, Fe's fitted energy, trigonal Se and O₂'s fitted energy.", "Our list of phases has no other structure of this formula, so none was compared.", "In our tests on oxides, the gap in r²SCAN with a U missed measured ones by 0.5 eV on average, and was about as often too wide as too narrow.", "r²SCAN+U can choose the wrong magnetic order, or give one to a crystal that really has none."], "values": {"formation_energy_eV_per_atom": -1.695, "energy_above_hull_meV_per_atom": 0, "band_gap_eV": 2.48, "gap_is_direct": false, "least_direct_gap_eV": 2.49, "density_g_per_cm3": 4.0, "volume_Å3_per_atom": 14.23, "magnetic_order": "ferrimagnetic", "kind_of_order_is_decided_in_this_method": true, "net_moment_μB_per_formula_unit": 0.0, "dimensions_of_bonding": 3, "is_polar": false, "nearest_neighbours_Å": {"Se–O": 1.67, "Fe–O": 2.01, "Ca–O": 2.43}, "neighbours": {"Ca": "8 O at 2.43 to 2.55 Å [CaO₈ triangular dodecahedron]", "Fe1 and Fe2": "6 O at 2.01 to 2.03 Å [FeO₆ octahedron, angles 87 to 96°]", "Se": "3 O (1 at 1.67, 1 at 1.73 and 1 at 1.74 Å) [SeO₃ trigonal pyramid]", "O1": "1 Se at 1.67 Å and 2 Ca at 2.43 and 2.55 Å", "O2 and O3": "1 Se at 1.73 to 1.74 Å, 1 Fe at 2.01 to 2.03 Å (Se–O–Fe 118 to 125°) and 1 Ca at 2.47 to 2.50 Å"}, "shortest_distances_of_other_pairs_Å": {"Ca–Fe": 3.5}, "lowest_mixture_of_other_formulas": [{"formula": "Ca2(Se2O5)(SeO3)", "space_group": "P-1", "share_of_atoms": 0.538, "formation_energy_eV_per_atom": -1.85, "structure_is_from": "the Materials Project"}, {"formula": "CaFe2(SeO3)4", "space_group": "P1", "share_of_atoms": 0.393, "formation_energy_eV_per_atom": -1.44, "structure_is_by_analogy": true}, {"formula": "Fe2O3", "space_group": "R-3c", "share_of_atoms": 0.069, "formation_energy_eV_per_atom": -1.703, "structure_is_from": "the Materials Project"}], "energy_above_that_mixture_meV_per_atom": -16}, "structure": {"cell": {"a": 8.537, "c": 39.223}, "sites": [["Ca", "18e", 0.4104, 0, 0.25], ["Fe", "6a", 0, 0, 0.25], ["Fe", "6b", 0, 0, 0], ["Se", "36f", 0.0106, 0.2967, 0.803], ["O", "36f", 0.0612, 0.2295, 0.3913], ["O", "36f", 0.0624, 0.2102, 0.0313], ["O", "36f", 0.0968, 0.221, 0.2192]], "relaxed_in": "r²SCAN+U (U = 2.5 eV on Fe)", "before_relaxation": {"source": "a calculated one from the Materials Project", "space_group": "R-3c", "cell": {"a": 8.646, "c": 39.828}, "sites": [["Ca", "18e", 0.4094, 0, 0.25], ["Fe", "6a", 0, 0, 0.25], ["Fe", "6b", 0, 0, 0], ["Se", "36f", 0.0108, 0.2966, 0.8029], ["O", "36f", 0.0599, 0.2275, 0.3913], ["O", "36f", 0.0631, 0.2101, 0.0312], ["O", "36f", 0.0958, 0.2205, 0.2195]]}}, "notes_on_the_results": {"notes": ["Through its 8 O, Ca shares edges with 1 Fe and 2 Se, and corners with 4 Ca, 2 Fe and 4 Se. Through its 6 O, Fe1 shares edges with 3 Ca, and corners with 6 Se. Through its 6 O, Fe2 shares corners with 6 Ca and 6 Se. Through its 3 O, Se shares an edge with 1 Ca, and corners with 2 Ca and 2 Fe.", "The relaxed crystal is itself among the listed phases, one from the Materials Project, and the Materials Project or the COD lists a sample in its space group.", "Its opposed Fe moments are equal, as in an antiferromagnet, and it counts as ferrimagnetic only because no symmetry relates their sites.", "Occupations of the d shells' natural orbitals, out of 1 for each spin, with U = 2.5 eV on Fe: Fe1, majority 1.00 × 3, 0.99 × 2 and minority 0.25 × 2, 0.10, 0.08 × 2; Fe2, majority 1.00 × 2, 0.99 × 3 and minority 0.24 × 2, 0.09, 0.08 × 2.", "The band gap runs from the top of the valence bands at the zone-boundary point k = (0, 0.5, 1) in the spin of the positive moments to the bottom of the conduction bands at a point near k = (0.44, 0, 1.11) in the other. At their nearest, the two edges' k-points lie 0.15 Å⁻¹ apart. The least direct gap within one spin lies at a point near k = (0.22, 0.33, 0.56). Here k is in the reciprocal axes of the conventional cell."]}, "run_times": {"relaxation_and_ground_state": ["The learned potential PET-OMat, first guess at the structure, which DFT may not use (58 atoms): 18 s on 4 vCPUs (AMD EPYC).", "r²SCAN+U single point, 11 runs (spin-polarised): from 14 s (58 atoms, 16 k-points, light settings) to 3.1 min (116 atoms, 32 k-points) on 16 vCPUs (AMD EPYC), summing to 8.4 min.", "r²SCAN+U single point (58 atoms, 16 k-points, light settings): 28 s on 4 vCPUs (AMD EPYC).", "r²SCAN+U relaxation (58 atoms, 16 k-points, spin-polarised, 6 steps): 89 s on 16 vCPUs (AMD EPYC).", "r²SCAN+U single point with band energies, 2 runs (58 atoms, 64 k-points, spin-polarised): 94 s (bands at 28 k-points) and 1.9 min (bands at 35 k-points) on 16 vCPUs (AMD EPYC).", "Together these used 3.6 vCPU-hours."]}}